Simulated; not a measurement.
{"reaction": "Al(NMe2)(OH)2 → Al(NMe2)(OH) + OH", "what": "Loss of OH from (dimethylamido)dihydroxoaluminium as a radical, in the gas", "ligands": {"NMe2": "dimethylamido", "OH": "hydroxo"}, "about": "Each species is calculated as one uncharged molecule in vacuum, in its lowest form found, whatever its form in a real solid, liquid or vapour. Molecules are chosen to fill series, and some have never been made.", "series": ["Loss of OH from M(NMe2)(OH)2 as a radical, in the gas", "Loss of X from Al(NMe2)X2 as a radical, in the gas", "Loss of OH from Al(OH)2Z as a radical, in the gas", "Loss of OH from Al(OH)ₙ(NMe2)₃₋ₙ as a radical, in the gas"], "method": {"program": "The DFT code, in Gaussian basis sets, with all electrons and scalar relativity (X2C).", "structures": "Shapes, conformers and spins were searched with the learned potential OrbMol-v2. The lowest few of each spin were then relaxed in PBE0-D3(BJ), which also gave the harmonic vibrations. That used x2c-TZVPPall on C and H, and the energies' basis on other atoms.", "energies": "Single points on those structures, each with a search for lower electronic states, in x2c-TZVPPall (quadruple zeta from K on) with added diffuse functions, and with no counterpoise correction. Open shells are unrestricted, and so is a singlet where that lowers it. Each species has the spin that is lowest in ωB97M-V, which is the main method. ωB97M(2) is a double hybrid.", "CCSD(T)": "On restricted Hartree–Fock orbitals, in x2c-TZVPPall, plus MP2's change on going to x2c-QZVPPall with added diffuse functions. Hf to Hg instead have cc-pwCVTZ-PP and cc-pwCVQZ-PP, with core potentials. The valence is correlated, with any shells just under it, and the rest is frozen. It isn't extrapolated to a complete basis.", "thermal_terms": "An ideal gas at 1 bar, of rigid rotors with PBE0-D3(BJ)'s unscaled harmonic vibrations. The entropy of modes under about 100 cm⁻¹ is damped by Grimme's formula. Only one conformer counts, so entropies and free energies of floppy molecules are rough. All the methods share these terms, and the spin–orbit shift.", "charges_and_bond_orders": "Intrinsic charges and spin populations come from the DFT code's own form of intrinsic atomic orbitals, and bond orders are Wiberg–Mayer indices in similar orbitals.", "spin_orbit_coupling": "Only degenerate radicals' first-order lowering is counted, from their PBE0 orbitals, or for a free atom from the DFT code's built-in PBE atom."}, "check_against_measurements": "This reaction counts as unchecked, as the check had too few cases like it. On 36 measured main-group bond enthalpies (nearly all to H, halogens or alkyls, and none of them to Ga or In), ωB97M-V is off by a mean of 10 kJ/mol (3.1%), and passes the marks that were set beforehand.", "check_of_the_search": "Of 139 random reactions that were searched again, with 2.5 times the effort and other random starts, 0 of 263 species and 2 of 32 saddles came out over 4 kJ/mol lower. The largest fall in a barrier was 41 kJ/mol (13%). The reaction enthalpies moved by a mean of 0.1 kJ/mol (0.04%). That leaves out 1 whose repeat hadn't ended.", "products_less_reactants": {"enthalpy_at_298_K_kJ_per_mol": {"ωB97M-V": 543.7, "PBE0-D3(BJ)": 512.0, "r²SCAN-D4": 514.6, "ωB97M(2)": 535.3, "CCSD(T)": 538.0}, "agreement": "The 5 values agree on its sign. They span 32 kJ/mol, or 6% of ωB97M-V's.", "its_parts_kJ_per_mol": {"ωB97M-V electronic energy": 555.0, "spin–orbit shift": -0.8, "PBE0-D3(BJ) zero-point energy": -15.1, "heating to 298 K": 4.6}, "PBE0-D3(BJ)_entropy_at_298_K_J_per_mol_K": 156, "ωB97M-V_Gibbs_energy_at_1_bar_kJ_per_mol": {"298 K": 497, "500 K": 465, "700 K": 434}, "D3(BJ)_dispersion's_part_of_PBE0's_value_kJ_per_mol": 2.8}, "the_broken_bond_in_PBE0-D3(BJ)": {"ligand": "OH", "distances_Å": {"Al–O": 1.695}, "bond_order": 0.79, "relaxed_force_constant_N_per_m": 395, "ligand's_intrinsic_charge_e": -0.51, "ligand's_Bader_charge_e": -0.85, "electronic_energy_to_part_the_unrelaxed_fragments_kJ_per_mol": 524, "their_relaxation_afterwards_kJ_per_mol": {"the rest": -1, "the ligand": -1}}, "ceilings_on_the_rate": {"method": "A rough ceiling, as no path was searched: the equilibrium constant, times the rate at which the two products would rejoin if every collision of hard spheres 5 Å across did so, and at most kT/h. A barrier to rejoining, a change of spin or the need to line up makes the real rate lower, perhaps by powers of ten. It's the forward rate alone, in the high-pressure limit, so a small molecule at a reactor's pressure can be far slower, and a surface far faster. The rates aren't checked against measurements, and an error of 10 kJ/mol changes one 8-fold at 300 °C. The methods share their entropies, whose error can be tenfold too, and isn't in the spread.", "200 °C": {"log10_of_the_rate_per_s": {"ωB97M-V": -41.8, "PBE0-D3(BJ)": -38.3, "r²SCAN-D4": -38.6, "ωB97M(2)": -40.9, "CCSD(T)": -41.2}, "spread_across_methods_in_powers_of_ten": 3.5, "in_ωB97M-V": {"set_by": "the products' parting", "ΔH_kJ_per_mol": 543, "log10_of_the_prefactor_of_exp(−ΔH/RT)_per_s": 18.2}}, "300 °C": {"log10_of_the_rate_per_s": {"ωB97M-V": -31.4, "PBE0-D3(BJ)": -28.5, "r²SCAN-D4": -28.7, "ωB97M(2)": -30.6, "CCSD(T)": -30.9}, "spread_across_methods_in_powers_of_ten": 2.9, "in_ωB97M-V": {"set_by": "the products' parting", "ΔH_kJ_per_mol": 543, "log10_of_the_prefactor_of_exp(−ΔH/RT)_per_s": 18.1}}, "400 °C": {"log10_of_the_rate_per_s": {"ωB97M-V": -24.1, "PBE0-D3(BJ)": -21.6, "r²SCAN-D4": -21.8, "ωB97M(2)": -23.4, "CCSD(T)": -23.6}, "spread_across_methods_in_powers_of_ten": 2.5, "in_ωB97M-V": {"set_by": "the products' parting", "ΔH_kJ_per_mol": 542, "log10_of_the_prefactor_of_exp(−ΔH/RT)_per_s": 18.0}}}, "species": [{"species": "Al(NMe2)(OH)2", "name": "(dimethylamido)dihydroxoaluminium", "formula": "C2H8AlNO2", "spin": "singlet", "starts_relaxed": {"by the learned potential": 32, "by DFT, until clearly higher": 2}, "in_PBE0-D3(BJ)": {"bonds_to_the_centre": [{"ligand": "NMe2", "count": 1, "distances_Å": {"Al–N": 1.763}, "bond_order": 0.84, "relaxed_force_constant_N_per_m": 402, "ligand's_intrinsic_charge_e": -0.41}, {"ligand": "OH", "count": 2, "distances_Å": {"Al–O": 1.693}, "bond_order": 0.8, "relaxed_force_constant_N_per_m": 405, "ligand's_intrinsic_charge_e": -0.51}], "angles_degrees": {"N–Al–O": [117, 124], "O–Al–O": [119]}, "centre's_charge_e": {"intrinsic": 1.42, "Bader": 2.49}, "dipole_moment_D": 1.34, "highest_filled_level_eV": -6.31, "orbital_gap_eV": 5.62, "zero_point_energy_kJ_per_mol": 288.4, "entropy_at_298_K_J_per_mol_K": 381, "strongest_harmonic_infrared_bands_[cm⁻¹,km/mol]": [[640, 147], [834, 113], [921, 136], [1036, 130], [2979, 190]], "atoms_Å": "Al 0.000 0.000 0.000; C 1.795 -0.085 -2.172; N 0.523 0.351 -1.647; C -0.247 1.094 -2.611; H 2.352 -0.644 -1.419; H 2.415 0.767 -2.485; H 1.667 -0.735 -3.048; H -0.461 0.495 -3.508; H -1.206 1.410 -2.193; H 0.281 1.998 -2.945; O 1.061 -0.896 0.968; H 0.863 -1.132 1.871; O -1.482 0.501 0.652; H -2.146 1.011 0.199"}}, {"species": "Al(NMe2)(OH)", "name": "(dimethylamido)(hydroxo)aluminium", "formula": "C2H7AlNO", "spin": "doublet", "⟨S²⟩_in_ωB97M-V": 0.751, "starts_relaxed": {"by the learned potential": 32, "by DFT, until clearly higher": 1}, "in_PBE0-D3(BJ)": {"bonds_to_the_centre": [{"ligand": "NMe2", "count": 1, "distances_Å": {"Al–N": 1.776}, "bond_order": 0.93, "relaxed_force_constant_N_per_m": 372, "ligand's_intrinsic_charge_e": -0.38}, {"ligand": "OH", "count": 1, "distances_Å": {"Al–O": 1.708}, "bond_order": 0.84, "relaxed_force_constant_N_per_m": 365, "ligand's_intrinsic_charge_e": -0.51}], "angles_degrees": {"N–Al–O": [116]}, "centre's_charge_e": {"intrinsic": 0.88, "Bader": 1.65}, "centre's_intrinsic_spin_population": 0.87, "dipole_moment_D": 0.78, "highest_filled_level_eV": -5.74, "orbital_gap_eV": 3.45, "zero_point_energy_kJ_per_mol": 250.7, "entropy_at_298_K_J_per_mol_K": 353, "strongest_harmonic_infrared_bands_[cm⁻¹,km/mol]": [[610, 104], [642, 105], [1020, 121], [2981, 195], [3982, 99]], "atoms_Å": "Al 0.000 0.000 0.000; C 0.111 0.697 -2.759; N 0.804 0.416 -1.528; C 2.240 0.502 -1.663; H 0.398 -0.005 -3.555; H -0.971 0.619 -2.623; H 0.328 1.710 -3.125; H 2.731 0.280 -0.714; H 2.554 1.507 -1.979; H 2.615 -0.208 -2.412; O 1.040 -0.292 1.323; H 0.729 -0.530 2.193"}}, {"species": "OH", "name": "hydroxyl radical", "formula": "HO", "smiles": "[OH]", "spin": "doublet", "⟨S²⟩_in_ωB97M-V": 0.753}], "run_times": ["search over shapes, conformers and spins, with the learned potential OrbMol-v2, 3 runs (2 to 14 atoms): 14 to 72 s each on 4 vCPUs (AMD EPYC, Intel Xeon).", "PBE0-D3(BJ) relaxations and vibrations, in the DFT code, 3 runs (2 to 14 atoms): 5 to 147 s each on 4 vCPUs (AMD EPYC).", "single points in four functionals, with PBE0's charges and bond orders, in the DFT code, 3 runs (2 to 14 atoms): 8 to 98 s each on 4 vCPUs (AMD EPYC).", "CCSD(T) in a triple-zeta basis, and MP2 in a quadruple-zeta one, in the DFT code, 2 runs (12 to 14 atoms): 63 to 105 s each on 16 vCPUs (AMD EPYC).", "CCSD(T) in a triple-zeta basis, and MP2 in a quadruple-zeta one, in the DFT code (2 atoms): 3 s on 4 vCPUs (AMD EPYC).", "PBE0-D3(BJ) single points of the two unrelaxed fragments, in the DFT code (12 atoms): 5 s on 4 vCPUs (AMD EPYC)."]}